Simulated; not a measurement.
{"formula": "PdSnS", "space_group": "Pca2_1", "property": "dielectric response", "method": {"name": "r²SCAN perturbation theory, at 0 K", "program": "dft"}, "notes": ["The indices and the reflectance, at normal incidence, hold well below the gap and above the vibrations, and the polarisability is by Clausius and Mossotti's relation. A single permittivity is a mean over directions, and the single index and the reflectance follow from the mean electronic permittivity. The principal indices are listed lowest first, and the birefringence is their spread.", "Tensors have x along a and y in the plane of a and b, and a Born tensor is that of the atom at its site's listed position, with a row for each direction of the field.", "The listed frequencies are harmonic, at Γ and transverse, with each degenerate set given once. Stability away from Γ wasn't calculated.", "The static permittivity is for a cell that keeps its shape, so it leaves out any part from a piezoelectric strain.", "The values leave out spin–orbit coupling."], "caution": "Some of these results are doubtful; see the notes after them.", "values": {"static_permittivity": 32.3, "electronic_permittivity": 23.4, "ionic_permittivity": 8.97, "refractive_index": 4.84, "principal_refractive_indices": [4.67, 4.889, 4.943], "birefringence": 0.273, "reflectance_below_the_gap": 0.432, "electronic_polarisability_Å3_per_formula_unit": 12.4, "static_permittivity_tensor": [[33.7, 0, 0], [0, 27.2, 0], [0, 0, 36.1]], "electronic_permittivity_tensor": [[24.4, 0, 0], [0, 21.8, 0], [0, 0, 23.9]], "born_charges_e": [{"site": "Pd", "mean": -1.77, "tensor": [[-1.78, -0.01, 0.55], [-0.35, -1.8, 0.42], [0.62, 0.66, -1.75]]}, {"site": "Sn", "mean": 3.83, "tensor": [[3.93, 0.21, 0.37], [-0.17, 3.56, -0.24], [0.36, 0.04, 4.01]]}, {"site": "S", "mean": -2.06, "tensor": [[-2.15, -0.75, 0.1], [-0.33, -1.77, 0.04], [-0.2, 0.5, -2.26]]}], "infrared_active_frequencies_cm-1": [85, 87, 90, 122, 133, 135, 158, 161, 166, 167, 171, 175, 176, 198, 200, 242, 252, 252, 254, 272, 274, 300, 312, 317], "permittivity_that_each_adds": [0.29, 1.05, 0.24, 0.0, 0.01, 0.01, 2.47, 1.96, 0.48, 0.19, 0.29, 0.04, 0.02, 1.06, 0.15, 0.01, 0.13, 0.0, 0.16, 0.13, 0.05, 0.08, 0.07, 0.04], "other_optical_frequencies_cm-1": [87, 96, 103, 162, 178, 203, 250, 273, 318], "highest_polar_longitudinal_frequency_cm-1": 318}, "structure": {"cell": {"a": 6.181, "b": 6.186, "c": 6.15}, "sites": [["Pd", "4a", 0.0062, 0.2346, 0], ["Sn", "4a", 0.1128, 0.6354, 0.1096], ["S", "4a", 0.1228, 0.1299, 0.3764]], "relaxed_in": "r²SCAN", "starting_structure": "a calculated one from the Open Quantum Materials Database"}, "ground_state": {"method": "r²SCAN", "program": "dft", "energy_above_hull_meV_per_atom": 0, "magnetic_order": "none"}, "notes_on_the_results": {"notes": ["The k-mesh may be coarse for the vibrations. It wasn't refined further, since a small error in their forces would change the static permittivity by under 4%.", "The least direct gap is only 0.42 eV in r²SCAN, whose gaps are usually too narrow, so the electronic permittivity and the figures that grow with it may be too large. In our tests r²SCAN's ε∞ was 7% above measurement in GaAs, but 29% in Cu₂O, whose band edge has d states.", "Of the 8.97 that the ions add to the mean permittivity, 2.47 comes from the vibration at 158 cm⁻¹ (kinetic energy 57% Sn, 24% Pd and 19% S), 1.96 from that at 161 cm⁻¹ (54% Sn, 29% Pd and 16% S) and 1.06 from that at 198 cm⁻¹ (55% Sn, 34% Pd and 11% S). The lowest vibration that adds 0.1 or more is at 85 cm⁻¹ (61% Sn and 32% Pd), and adds 0.29. The polar vibrations' mean frequency, weighted by what each adds and taken over inverse squares, is 139 cm⁻¹.", "The lowest optical vibration's kinetic energy is 61% Sn and 32% Pd, and the highest one's 90% S.", "With so narrow a gap the electronic permittivity can be far off.", "The remaining notes are on the crystal's structure and ground state.", "In r²SCAN, a gap as narrow as this crystal's is often half the real one, or less."], "on_the_method": {"known_error": "In our tests against measurements, in r²SCAN, electronic permittivities over 5, in transition metals' compounds, were typically 16% too high (12 crystals), and static ones from 20 to 40 were 16% off (20, mostly measured at room temperature)."}}, "run_times": {"this_property": ["r²SCAN DFPT Γ-point phonons, permittivity and Born charges with their ground state (12 atoms, 144 k-points, 900-point k-mesh for the density and further k-points of its own for the field's response): 2.8 min on 16 vCPUs (AMD EPYC)."]}}